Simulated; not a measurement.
{"formula": "Te", "space_group": "P6_3mc", "property": "spin–orbit splittings at the band edges", "method": {"name": "r²SCAN with spin–orbit coupling", "program": "dft", "known_error": "In our tests on 11 semiconductors with no atom heavier than tellurium, r²SCAN's split-off energies were typically 5% under the measured ones (in Carrier and Wei, arXiv:cond-mat/0403409), while its gaps are usually too narrow, and its spin splittings have had only one test against measurement (Sakano et al., arXiv:1205.3005)."}, "notes": ["The bands, and so the gap, were made self-consistent with spin–orbit coupling, with no atom moved.", "Coordinates of k are in the reciprocal axes of the conventional cell.", "The remaining notes are on the crystal's structure and ground state.", "The ground state's two gaps alone don't show whether spin–orbit coupling has inverted the bands."], "caution": "Some of these results are doubtful; see the notes after them.", "structure": {"cell": {"a": 4.198, "c": 13.204}, "sites": [["Te", "2a", 0, 0, 0], ["Te", "2b", "1/3", "2/3", 0.1394], ["Te", "2b", "1/3", "2/3", 0.7784]], "relaxed_in": "r²SCAN+rVV10", "starting_structure": "a calculated one from the Open Quantum Materials Database"}, "values": {"r²SCAN_gap_without_the_coupling_eV": 0.25, "r²SCAN_gap_with_the_coupling_eV": 0.17, "valence_top_at": "near k = (0.02, 0.01, 0)", "conduction_bottom_at": "near k = (0.01, 0, 0.11)", "valence_spin_splitting_meV": 50, "valence_spin_splitting_coefficient_α_eV_Å": 0.88, "conduction_spin_splitting_meV": 16}, "measured": ["Measured on Te (P3221): band gap 0.33 eV.", "Measured on Te (P3121): band gap 0.33 eV (298 K)."], "ground_state": {"method": "r²SCAN+rVV10", "program": "dft", "energy_above_hull_meV_per_atom": 82, "magnetic_order": "none"}, "notes_on_the_results": {"notes": ["In so narrow a gap the coupling may have inverted the bands, which this calculation doesn't check.", "Without the coupling, the conduction edge at Γ has three levels within 410 meV. With it, the second pair of levels there lies 378 meV higher than the first, and the third 528 meV higher. The closest fit to one threefold level has a split-off energy of 248 meV. That doesn't count as a value, since levels so far apart may be unrelated, and fit by chance.", "Without the coupling, the valence edge isn't a threefold level that lies clear of the other bands, so it gets no split-off energy.", "Spins at the valence edge: the band's two branches lie 50 meV apart. The edge lies 0.049 Å⁻¹ from Γ, where time reversal makes them meet, and 42 meV higher than the band there. Near Γ they part by 2αk, with a linear coefficient α of 0.88 eV Å across [0 0 1] and next to nothing along it. The spins circle round the point at right angles to k, in Rashba's pattern. Their component along any one axis makes up at most 50% of their squared length, with each direction of k weighted by its splitting squared. Rashba's pattern makes up 100% of the spins' squared length, with the same weights.", "Spins at the conduction edge: the band's two branches lie 16 meV apart. The edge lies 0.054 Å⁻¹ from Γ, where time reversal makes them meet, and 11 meV lower than the band there. Near Γ they part by 2αk, with α of 0.90 eV Å across [0 0 1] and next to nothing along it. But the edge lies in a direction in which they part far less, so it has been moved by something else, and no linear coefficient describes it.", "The remaining notes are on the crystal's structure and ground state.", "The crystal's relaxation began in space group Cmc2_1 with 6 atoms in the primitive cell, and ended within 0.03 Å of the higher symmetry of space group P6_3mc.", "The crystal lies 82 meV per atom above another structure of this formula, a measured one (COD 9008580) in space group P3_221, whose strongest bonds, judged by their lengths, form chains.", "In r²SCAN+rVV10, a gap as narrow as this crystal's is often half the real one, or less."]}, "run_times": {"this_property": ["r²SCAN single point, 2 runs (6 atoms): 13 s (48 k-points) and 26 s (225 k-points) on 4 vCPUs (Intel Xeon).", "r²SCAN single point with band energies, 3 runs (6 atoms, 120 k-points): from 24 s (bands at 22 k-points) to 54 s (bands at 138 k-points) on 4 vCPUs (Intel Xeon), summing to 1.7 min.", "r²SCAN+SOC single point with band energies (6 atoms, 96 k-points, with a search for the band edges over many further k-points): 39 s on 16 vCPUs (Intel Xeon).", "Together these used 20 vCPU-minutes."]}}